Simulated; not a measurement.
{"material": "amorphous SiO₂/largely crystalline HfO₂ with an oxide layer of Ga, at 10.9×10¹⁴ cations/cm²", "family": "thinner and thicker dipole layers between amorphous silica and largely crystalline hafnia", "design": {"dopant": "Ga", "codopant": null, "share": 50, "cations": 12}, "added_cations_1e14_per_cm2": {"Ga": 10.88}, "method": "Learned potentials made this structure. NEP89 quenched the two films, and PET-MAD relaxed them, and then, with every mass set to 25 u, melted the middle of the stack at 5000 K, held it at 3200 K for 4.5 ps, cooled it to 1400 K in 9 ps and then to 100 K, and relaxed it. r²SCAN at 500 eV (PAW, Γ point, dipole correction) then relaxed it for up to 12 steps, towards 0.12 eV/Å. Atoms tagged 0 stayed where the potentials put them, and those tagged 2 moved as one body. The undoped stacks' and crystalline oxides' values were calculated beforehand in the DFT code, with the same PAW files. A threshold shift is the vacuum step of a blank, which is the same stack with a layer of HfO₂, less this stack's. The blank's layer has as many cations as this one. What HSE06 adds to the blank is taken from a blank with eight. No cell was tested for whether bonds still join the silica to the hafnia.", "check_against_measurements": "At this dose the method failed its check. With La, Al and Y, mean shifts from the blank were 0.37 V off, where predicting no shift gives 0.29, though the three came out in the measured order. From the stack with no layer, which wasn't the check's zero, they were 0.20 V off. The measured values were interpolated or scaled from other doses, and the other elements and quantities are unchecked at this one. No measured shift was compared for Ga.", "limits": "There is no silicon channel, gate metal or fixed charge, and the layer was put at the interface by hand. The potentials have no explicit long-range electrostatics. PET-MAD's energies favour large dipoles more than r²SCAN's do, so it probably exaggerates differences between layers. The slab's free faces can set its gap. The melt's height is fixed by an assumed volume for each oxide, which the added thickness mostly repeats.", "note": "This is one small glass. Its step scatters from glass to glass by 0.6 to 1.2 V, depending on the layer, so only the mean of many is a prediction. A state's shares are as the DFT code divides it among the atoms, and another division would give other shares.", "zero_of_the_shifts": "The blank only adds HfO₂ to HfO₂, which should shift nothing, yet its vacuum step lies 0.41 ± 0.05 V from that of the stack with no layer, for an unknown cause. So the zero of these shifts is unsure by about that much, and those from the blank were mostly more negative than the measured ones.", "threshold_shift_of_all_cells_V": {"mean": 0.132, "standard_error": 0.076, "cells": 128, "mean_from_the_stack_with_no_layer": 0.542}, "r2SCAN": {"vacuum_step_hafnia_less_silica_eV": -1.009, "slab_gap_eV": 3.362, "highest_filled_state_shares": {"Si": 0.0, "O": 0.96, "Hf": 0.04, "Ga": 0.0}, "lowest_empty_state_shares": {"Si": 0.05, "O": 0.57, "Hf": 0.11, "Ga": 0.28}, "threshold_shift_V": -0.356, "largest_force_left_eV_per_angstrom": 0.814, "dopants": {"Ga": {"effective_coordination_number": 3.87, "oxygen_bond_angstrom": 1.846, "share_of_its_oxygens_on_Si": 0.49, "share_of_its_oxygens_on_Hf": 0.51}}, "Si_O_Si_bridges": 39, "oxygens_on_one_Si": 18, "O_O_bonds": 0}, "structure_from_the_learned_potentials": {"cell_angstrom": [10.5, 10.5, 29.0], "elements": "Si O O O O Si Si O O O Si O Si O O Si Si O Si Si O O O O O O O Si O O Si O O O O O O O Si O Si Si O O Si O Si O O O O Si O O O O Si O O O Si O O Si O O Si O O Si Si Si O O O O Hf O O Hf Hf O O O O O Hf O O O O O Hf O O O Hf O O O O O O Hf O O Hf Hf Hf O O O O O Hf O O Hf Hf Hf O O Hf O O Hf O O O O Hf Hf O O Hf O Hf O Hf Hf O Hf Hf O Ga Ga O O O Ga Ga O O O O Ga O O O O Ga Ga O O Ga Ga O O Ga O O O Ga Ga", "tags": "111110100100100011010101010011010011110010011010100100100001111001011011112111211211121112121122212211112122121221111112222221212122112222122222111111111111111111111111111111", "positions_angstrom": [[8.15, 4.714, 11.479], [6.753, 7.757, 12.28], [2.665, 8.606, 11.04], [8.216, 9.886, 12.066], [8.258, 4.745, 13.098], [1.683, 9.349, 5.723], [9.194, 6.743, 9.479], [3.358, 4.165, 8.319], [4.925, 0.256, 5.481], [8.595, 7.997, 10.345], [9.61, 0.079, 5.908], [5.833, 0.377, 7.948], [1.298, 1.597, 12.697], [0.012, 7.313, 8.6], [5.95, 8.423, 5.151], [5.747, 9.278, 8.217], [8.159, 2.0, 9.825], [1.58, 2.608, 11.432], [7.364, 8.308, 5.995], [6.138, 1.314, 11.859], [2.105, 6.207, 7.567], [0.493, 4.575, 12.517], [8.967, 1.576, 5.729], [6.631, 5.181, 11.083], [4.511, 8.769, 7.272], [5.523, 8.92, 9.742], [7.072, 8.589, 7.579], [4.584, 9.181, 5.678], [9.312, 0.93, 10.231], [2.192, 0.312, 12.195], [1.116, 0.447, 8.028], [3.113, 4.526, 11.649], [8.209, 4.13, 6.42], [3.106, 8.949, 5.0], [7.263, 6.65, 15.551], [1.805, 6.662, 12.562], [6.73, 1.386, 10.366], [7.173, 1.512, 13.083], [8.014, 2.541, 6.652], [8.266, 6.064, 8.32], [8.277, 8.246, 11.924], [0.682, 6.831, 7.195], [0.907, 7.991, 6.117], [10.235, 1.196, 12.713], [3.001, 7.839, 15.857], [1.533, 2.036, 8.013], [9.556, 0.176, 11.631], [8.243, 2.182, 8.223], [1.368, 4.847, 9.803], [2.145, 10.183, 7.035], [6.48, 2.259, 6.244], [1.643, 9.817, 10.985], [10.131, 0.107, 7.465], [10.202, 5.732, 6.539], [0.138, 9.469, 11.443], [7.892, 6.78, 5.826], [8.597, 5.654, 6.77], [3.987, 2.076, 7.053], [8.492, 9.428, 5.588], [9.276, 5.665, 10.704], [1.514, 4.269, 11.306], [3.317, 6.493, 9.959], [8.443, 3.293, 10.731], [5.31, 1.259, 6.685], [0.48, 10.253, 5.029], [3.644, 1.977, 9.63], [3.064, 2.584, 8.251], [1.488, 10.437, 9.522], [4.407, 7.214, 12.149], [2.675, 5.5, 8.886], [2.935, 7.064, 11.466], [1.071, 5.609, 13.657], [2.324, 10.455, 18.586], [3.657, 2.613, 19.62], [2.151, 9.303, 22.186], [9.111, 7.776, 13.215], [6.264, 0.376, 14.405], [3.646, 3.194, 16.638], [9.149, 9.303, 22.185], [1.064, 9.221, 17.752], [2.198, 6.476, 19.902], [3.901, 8.976, 23.999], [9.401, 8.28, 16.373], [1.517, 7.447, 16.537], [10.028, 0.097, 17.888], [2.147, 1.33, 21.985], [0.377, 4.076, 18.421], [4.108, 0.094, 20.366], [3.785, 5.238, 20.303], [5.65, 4.051, 22.185], [2.166, 5.084, 18.258], [9.151, 4.054, 22.188], [4.274, 9.397, 18.63], [5.452, 10.338, 12.372], [3.9, 1.284, 23.939], [0.399, 6.536, 23.949], [3.902, 10.415, 22.468], [7.304, 9.479, 15.347], [7.4, 6.534, 23.944], [2.151, 4.054, 22.183], [0.364, 5.357, 20.27], [7.369, 0.216, 20.34], [5.067, 0.671, 18.064], [5.813, 1.544, 19.835], [0.403, 3.725, 23.998], [3.238, 9.064, 16.918], [5.65, 7.83, 23.575], [0.399, 10.417, 22.469], [7.391, 4.262, 18.544], [7.399, 3.725, 24.0], [7.682, 0.9, 17.97], [0.399, 8.978, 23.998], [9.148, 1.331, 21.988], [7.479, 2.776, 20.078], [4.082, 4.293, 18.548], [3.473, 7.834, 19.446], [0.295, 0.225, 20.414], [9.062, 1.338, 19.73], [9.328, 6.821, 19.843], [9.149, 7.831, 23.575], [9.151, 6.582, 21.991], [3.902, 6.534, 23.947], [5.65, 2.579, 23.574], [5.648, 1.33, 21.988], [0.4, 1.284, 23.941], [2.12, 1.323, 19.991], [7.398, 8.976, 23.999], [9.104, 1.455, 15.424], [5.648, 6.578, 21.991], [7.815, 5.51, 20.032], [9.15, 2.579, 23.574], [2.149, 7.832, 23.578], [9.084, 3.008, 18.188], [8.453, 8.365, 19.043], [0.4, 5.169, 22.476], [5.651, 9.301, 22.183], [3.901, 5.168, 22.473], [7.401, 1.283, 23.945], [7.931, 9.454, 17.53], [7.401, 5.166, 22.473], [2.149, 6.582, 21.994], [2.15, 2.579, 23.57], [7.401, 10.417, 22.471], [3.9, 3.725, 23.998], [7.27, 4.862, 14.69], [8.32, 7.989, 14.822], [5.73, 5.516, 18.0], [4.152, 6.76, 16.002], [1.22, 10.415, 15.924], [10.34, 6.649, 16.394], [4.809, 1.796, 16.667], [0.892, 2.927, 16.716], [0.662, 7.798, 19.193], [10.407, 6.05, 14.692], [4.314, 0.62, 15.141], [5.776, 5.937, 12.483], [6.022, 8.552, 17.682], [7.671, 4.099, 16.344], [9.69, 5.742, 17.888], [2.194, 4.872, 14.554], [3.771, 2.926, 11.107], [5.808, 6.887, 16.769], [1.941, 1.9, 14.167], [5.605, 5.071, 14.012], [2.235, 3.341, 15.462], [2.675, 10.411, 14.829], [2.856, 8.622, 14.435], [0.59, 2.61, 19.699], [0.064, 1.244, 16.386], [6.363, 1.854, 15.711], [4.983, 2.366, 12.214], [5.766, 3.058, 18.326], [7.98, 2.254, 16.558], [5.362, 8.725, 11.483]]}, "structure_after_r2SCAN": {"cell_angstrom": [10.5, 10.5, 29.0], "elements": "Si O O O O Si Si O O O Si O Si O O Si Si O Si Si O O O O O O O Si O O Si O O O O O O O Si O Si Si O O Si O Si O O O O Si O O O O Si O O O Si O O Si O O Si O O Si Si Si O O O O Hf O O Hf Hf O O O O O Hf O O O O O Hf O O O Hf O O O O O O Hf O O Hf Hf Hf O O O O O Hf O O Hf Hf Hf O O Hf O O Hf O O O O Hf Hf O O Hf O Hf O Hf Hf O Hf Hf O Ga Ga O O O Ga Ga O O O O Ga O O O O Ga Ga O O Ga Ga O O Ga O O O Ga Ga", "tags": "111110100100100011010101010011010011110010011010100100100001111001011011112111211211121112121122212211112122121221111112222221212122112222122222111111111111111111111111111111", "positions_angstrom": [[8.407, 4.686, 11.433], [7.019, 7.814, 12.371], [2.913, 8.695, 10.956], [8.513, 9.86, 12.246], [8.683, 4.629, 13.013], [1.683, 9.349, 5.723], [9.214, 6.764, 9.45], [3.358, 4.165, 8.319], [4.925, 0.256, 5.481], [8.644, 8.046, 10.303], [9.61, 0.079, 5.908], [5.833, 0.377, 7.948], [1.543, 1.682, 12.623], [0.012, 7.313, 8.6], [5.95, 8.423, 5.151], [5.747, 9.278, 8.217], [8.23, 2.013, 9.812], [1.744, 2.669, 11.313], [7.364, 8.308, 5.995], [6.252, 1.406, 11.815], [2.105, 6.207, 7.567], [0.851, 4.647, 12.614], [8.967, 1.576, 5.729], [6.882, 5.175, 11.131], [4.511, 8.769, 7.272], [5.596, 8.902, 9.735], [7.072, 8.589, 7.579], [4.584, 9.181, 5.678], [9.288, 0.842, 10.23], [2.408, 0.402, 12.078], [1.116, 0.447, 8.028], [3.341, 4.537, 11.552], [8.209, 4.13, 6.42], [3.106, 8.949, 5.0], [8.054, 6.621, 15.425], [2.117, 6.766, 12.438], [6.734, 1.568, 10.291], [7.507, 1.627, 12.803], [8.014, 2.541, 6.652], [8.266, 6.064, 8.32], [8.534, 8.225, 11.91], [0.682, 6.831, 7.195], [0.907, 7.991, 6.117], [10.476, 1.285, 12.595], [3.866, 7.504, 15.843], [1.533, 2.036, 8.013], [9.761, 0.213, 11.623], [8.243, 2.182, 8.223], [1.426, 4.933, 9.85], [2.145, 10.183, 7.035], [6.48, 2.259, 6.244], [1.838, 9.867, 10.947], [10.131, 0.107, 7.465], [10.202, 5.732, 6.539], [0.337, 9.5, 11.435], [7.892, 6.78, 5.826], [8.597, 5.654, 6.77], [3.987, 2.076, 7.053], [8.492, 9.428, 5.588], [9.453, 5.712, 10.662], [1.73, 4.316, 11.31], [3.45, 6.521, 9.842], [8.704, 3.307, 10.627], [5.31, 1.259, 6.685], [0.48, 10.253, 5.029], [3.711, 1.949, 9.588], [3.064, 2.584, 8.251], [1.55, 10.444, 9.49], [4.71, 7.183, 11.951], [2.675, 5.5, 8.886], [3.218, 7.153, 11.325], [1.53, 5.755, 13.604], [3.332, 10.599, 18.096], [4.149, 2.832, 18.931], [3.228, 9.264, 21.821], [9.533, 7.613, 12.956], [7.13, 0.209, 14.105], [4.616, 3.275, 16.102], [10.227, 9.264, 21.82], [1.918, 9.279, 17.73], [3.13, 6.445, 19.545], [4.978, 8.937, 23.634], [10.29, 8.293, 16.273], [2.387, 7.422, 16.545], [10.882, 0.12, 17.614], [3.224, 1.291, 21.62], [1.345, 3.988, 18.222], [5.116, 0.196, 19.996], [4.788, 5.328, 19.853], [6.727, 4.012, 21.82], [3.014, 5.135, 17.891], [10.228, 4.015, 21.823], [5.191, 9.476, 18.309], [5.806, 10.356, 12.294], [4.977, 1.244, 23.574], [1.476, 6.497, 23.585], [4.979, 10.376, 22.103], [8.233, 9.408, 15.188], [8.478, 6.495, 23.579], [3.229, 4.015, 21.818], [1.381, 5.305, 19.968], [8.471, 0.092, 19.982], [5.926, 0.73, 17.678], [6.985, 1.423, 19.445], [1.48, 3.686, 23.633], [4.292, 8.987, 16.532], [6.727, 7.791, 23.21], [1.476, 10.378, 22.104], [8.35, 4.205, 18.341], [8.476, 3.686, 23.635], [8.504, 0.958, 17.743], [1.477, 8.939, 23.633], [10.225, 1.292, 21.623], [8.545, 2.69, 19.809], [5.008, 4.421, 18.051], [4.028, 8.098, 19.057], [1.397, 0.051, 19.968], [10.14, 1.324, 19.394], [10.22, 6.774, 19.576], [10.227, 7.792, 23.211], [10.229, 6.543, 21.626], [4.979, 6.495, 23.582], [6.727, 2.54, 23.209], [6.725, 1.29, 21.624], [1.477, 1.245, 23.576], [3.121, 1.366, 19.615], [8.476, 8.937, 23.634], [10.005, 1.375, 15.188], [6.725, 6.538, 21.626], [8.775, 5.397, 19.868], [10.228, 2.54, 23.209], [3.226, 7.792, 23.214], [10.055, 2.969, 17.848], [9.274, 8.237, 18.733], [1.478, 5.13, 22.111], [6.728, 9.262, 21.818], [4.978, 5.129, 22.109], [8.478, 1.244, 23.581], [8.834, 9.476, 17.299], [8.478, 5.127, 22.108], [3.226, 6.543, 21.629], [3.228, 2.54, 23.206], [8.479, 10.378, 22.107], [4.977, 3.686, 23.634], [7.822, 4.87, 14.606], [9.275, 7.827, 14.718], [6.824, 5.53, 17.864], [4.945, 6.44, 16.346], [2.087, 10.228, 15.639], [11.212, 6.685, 16.422], [5.625, 1.763, 16.227], [1.899, 2.823, 16.555], [1.451, 7.748, 18.979], [10.929, 6.348, 14.644], [5.159, 0.484, 14.826], [6.07, 5.989, 12.517], [6.903, 8.589, 17.487], [8.403, 4.002, 16.135], [10.51, 5.609, 17.726], [2.681, 5.134, 14.568], [3.914, 2.893, 11.05], [6.737, 6.904, 16.702], [2.192, 2.211, 13.986], [6.092, 5.192, 14.092], [3.016, 3.453, 15.176], [3.729, 9.875, 14.942], [3.802, 8.11, 14.327], [1.401, 2.535, 19.537], [1.074, 1.221, 15.984], [7.266, 1.68, 15.412], [5.036, 2.345, 12.271], [6.635, 3.102, 18.238], [8.863, 2.209, 16.273], [5.649, 8.741, 11.471]]}, "run_times": ["melt and quench of 2 cells with the learned potential PET-MAD, 64 runs (174 atoms): 2,351 to 6,699 s each on 4 vCPUs (AMD EPYC, Intel Xeon).", "r²SCAN relaxation, 128 runs (174 atoms): 99 to 1,350 s each on 16 vCPUs (AMD EPYC, Intel Xeon).", "HSE06 single point, 4 runs (174 atoms): 418 to 975 s each on 16 vCPUs (AMD EPYC, Intel Xeon)."]}